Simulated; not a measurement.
{"material": "amorphous Si₈₄Zr₁₆ oxynitride with 79% N", "nominal_atomic_percent": {"N": 46.54, "O": 12.37, "Si": 34.52, "Zr": 6.57}, "how_its_cells_were_made": "The learned potential PET-MAD-S 1.6 cooled 6 melts of about 101 atoms (starting temperature 3700 to 4200 K) at 80 to 92 K/ps, with its pressure corrected to DFT's, to 45% of their starting temperature, and then to 300 K in a few ps. VASP, in r²SCAN+rVV10 without spin, then relaxed each glass's atoms and volume at 0 K. Springs kept the hot anions from pairing. So fast a quench leaves more disorder than a real glass has, and the composition may really crystallise or unmix.", "cell": "Number 2 of 6. One cell's values scatter about the glass's.", "atoms_in_the_cell": {"N": 46, "O": 13, "Si": 35, "Zr": 6}, "structure": {"method": "A learned potential's quench, last relaxed in r²SCAN+rVV10 by our DFT code.", "cubic_cell_side_angstrom": 10.682, "positions_angstrom": {"N": [[8.14, 10.35, 0.66], [10.52, 9.67, 2.11], [7.42, 3.87, 2.78], [2.87, 1.6, 1.79], [2.6, 9.68, 3.06], [6.2, 8.27, 10.24], [7.26, 1.79, 4.53], [7.18, 9.48, 3.86], [1.13, 3.86, 6.64], [4.36, 10.08, 8.05], [2.94, 9.19, 5.89], [9.46, 3.43, 4.84], [8.46, 7.61, 1.15], [4.26, 3.15, 5.28], [9.24, 7.2, 4.49], [3.18, 4.17, 10.66], [4.6, 8.04, 4.62], [9.08, 1.74, 2.31], [1.13, 1.16, 3.82], [2.22, 4.16, 2.59], [7.34, 2.64, 0.15], [0.22, 1.14, 6.6], [3.46, 3.71, 7.9], [2.02, 9.06, 8.47], [0.45, 3.24, 0.87], [4.53, 5.51, 3.46], [10.2, 5.39, 2.52], [4.4, 7.56, 7.59], [2.78, 1.25, 7.03], [8.46, 6.72, 9.2], [3.49, 7.34, 10.38], [2.19, 6.04, 8.7], [4.26, 0.53, 4.13], [9.36, 5.48, 6.82], [9.21, 0.33, 5.01], [6.34, 0.22, 9.22], [1.28, 2.55, 9.01], [10.28, 8.82, 10.07], [9.47, 3.91, 9.26], [6.87, 10.53, 6.47], [3.76, 1.59, 9.94], [6.92, 5.45, 0.72], [1.56, 0.03, 0.15], [5.04, 3.18, 1.83], [2.88, 6.05, 6.05], [8.0, 2.01, 8.05]], "O": [[8.06, 9.23, 8.78], [0.54, 9.42, 4.77], [9.75, 1.49, 10.4], [7.51, 7.69, 6.13], [7.22, 4.5, 8.55], [1.13, 7.47, 3.23], [4.98, 7.85, 1.96], [5.31, 1.85, 7.7], [0.59, 5.59, 4.9], [6.8, 6.86, 3.64], [9.87, 8.05, 7.29], [4.24, 9.94, 0.45], [1.29, 5.9, 0.67]], "Si": [[7.17, 9.75, 10.12], [1.08, 9.54, 9.79], [6.81, 0.96, 7.71], [0.98, 9.09, 3.22], [9.08, 7.07, 6.23], [3.07, 7.58, 8.69], [10.64, 6.49, 3.72], [3.75, 9.54, 4.39], [7.64, 8.05, 4.43], [10.62, 2.91, 10.01], [7.43, 6.9, 10.65], [3.13, 0.51, 0.46], [8.44, 2.73, 3.55], [7.56, 0.06, 4.85], [9.38, 9.07, 1.04], [2.4, 5.02, 7.33], [4.74, 0.72, 8.94], [2.87, 10.15, 7.27], [0.84, 4.65, 1.68], [6.54, 3.82, 1.27], [1.32, 2.21, 7.3], [2.73, 0.73, 3.31], [7.88, 3.17, 9.27], [5.13, 7.01, 3.36], [8.73, 5.22, 8.42], [3.36, 3.38, 1.56], [8.44, 1.4, 0.77], [2.58, 5.79, 10.38], [3.66, 7.56, 6.02], [0.2, 0.3, 5.05], [4.66, 8.32, 0.47], [2.92, 3.04, 9.41], [9.32, 8.16, 8.82], [10.43, 4.49, 5.76], [3.98, 2.5, 6.79]], "Zr": [[6.01, 8.88, 7.69], [3.1, 4.74, 4.41], [5.39, 2.33, 3.81], [8.2, 5.82, 2.42], [0.42, 1.25, 1.81], [9.03, 1.93, 6.24]]}}, "density": {"method": "The volume that VASP's r²SCAN+rVV10 gave after the learned potential's quench.", "known_error": "It was 4% from the measured density (root mean square) in 45 oxide glasses and dense films.", "g_per_cm3": 3.25}, "thermal_conductivity": {"method": "Calculated by the harmonic theory of Allen and Feldman, in r²SCAN+rVV10 without spin, by our plane-wave PAW DFT code. That relaxed the cell's atoms again at its volume, to 0.003 eV/Å, and found its force constants by perturbation theory, at 500 eV and Γ. They were interpolated to 4×4×4 wavevectors, with the long-ranged forces of the Born charges. A mode's diffusivity sums its couplings to the others by the heat flux, and we gave that sum's delta function a Gaussian's standard deviation of 1.7 meV, which is four spacings of the lower half of the modes. The modes have Bose–Einstein statistics, and the structure is frozen at every temperature. Anharmonicity, the long free paths of sound waves, any electrons' heat and a film's interfaces are left out.", "known_error": "It usually reads low, and it failed its check on films. For about 55 bulk oxide glasses at room temperature, it gave a median 0.8 of the measured value, and 0.65 to 1.1 for eight in ten. About a quarter of those were measured as diffusivities, which we multiplied by our own heat capacities. For 19 oxide and nitride films the median was 0.8 too, but that range was 0.5 to 1.6, and it predicted the changes between one laboratory's films no better than assuming none. In–Zn and In–Ga–Zn oxides read 0.45 to 0.75, and no oxide of Hf or Zr could be checked. Other temperatures are nearly unchecked, and the cold values can be much lower still, as Si₃N₄'s was at 100 K.", "at_300_k_w_per_m_k": 1.04, "along_x_y_and_z_at_300_k_w_per_m_k": [0.916, 1.11, 1.1], "by_temperature_w_per_m_k": {"100 K": 0.402, "150 K": 0.63, "200 K": 0.807, "250 K": 0.94, "300 K": 1.04, "400 K": 1.18, "500 K": 1.26, "600 K": 1.32}}, "dielectric_response": {"method": "Perturbation theory in r²SCAN+rVV10 by our DFT code, on a shifted 2×2×2 mesh, with the ions' part from the harmonic modes at Γ. One soft mode can dominate that part in a cell.", "known_error": "These weren't themselves checked against measurements. In 356 oxide cells both constants were a median 2% above those of a method in VASP, whose static constant erred by about 25% against measured oxides. That one was 1.6 to 1.8 times too high for five of nine films with much La or Zr, and only 0.4 to 0.6 of the four highest measured constants, those of Nb₂O₅, SrTa₂O₆, LaLuO₃ and a bismuth borate.", "electronic_dielectric_constant": 4.08, "static_dielectric_constant": 8.65, "mean_born_charges_e": {"N": -2.47, "O": -2.03, "Si": 3.28, "Zr": 4.26}}, "run_times": ["r²SCAN+rVV10 relaxation, perturbation theory with a field and Allen–Feldman sums in our DFT code (100 atoms): 437 s on 16 vCPUs (AMD EPYC)."]}